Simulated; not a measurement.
{"formula": "CuO", "space_group": "P4_2/mmc", "property": "electric field gradients and quadrupole couplings", "method": {"name": "r²SCAN", "program": "dft", "known_error": "In our tests on 74 crystals, none a known magnet or with a U, 83 quadrupole couplings lay typically 10% from the measured ones, but small ones can be far off, and in four salts with nearly degenerate d orbitals Fe's Mössbauer splittings were mostly 1.6 to 3 times too large."}, "notes": ["The gradients are for atoms at rest. Vzz is the tensor's principal value of largest size. A coupling is the size of eQVzz/h, for the isotope's tabulated quadrupole moment Q (Stone, IAEA, INDC(NDS)-0833, 2021).", "The gradients are those of the magnetic state, whose order, uneven filling of the orbitals or slight distortion can give a site a gradient or an asymmetry that the structure's symmetry forbids. Where it makes a site's atoms differ, the largest is given. An NQR line leaves out the hyperfine field of that order, which would split it.", "The remaining notes are on the crystal's structure and ground state.", "r²SCAN binds monovalent Cu in oxides too weakly against divalent Cu and the metal, by about 0.1 eV for each Cu atom in our test against measurement. So it makes Cu₂O unstable against CuO and Cu, though the real one is stable.", "r²SCAN can choose the wrong magnetic order, or give one to a crystal that really has none."], "caution": "Some of these results are doubtful; see the notes after them.", "structure": {"cell": {"a": 2.894, "c": 5.141}, "sites": [["Cu", "2c", 0, 0.5, 0], ["O", "2e", 0, 0, 0.25]], "relaxed_in": "r²SCAN", "starting_structure": "a calculated one from the Alexandria database"}, "values": {"sites": {"Cu": {"Vzz_1e21_V_per_m2": 1.25, "asymmetry": 0.63, "Vzz_axis": "along c", "isotope": "63Cu", "quadrupole_coupling_size_MHz": 6.63, "highest_NQR_line_MHz": 3.53}, "O": {"Vzz_1e21_V_per_m2": -0.6, "asymmetry": 0.84, "isotope": "17O", "quadrupole_coupling_size_MHz": 0.371, "highest_NQR_line_MHz": 0.101}}}, "ground_state": {"method": "r²SCAN", "program": "dft", "energy_above_hull_meV_per_atom": 9, "magnetic_order": "antiferromagnetic"}, "notes_on_the_results": {"notes": ["By Löwdin's projections, Cu's d orbitals hold 9.32 electrons, and dxy + dx²−y² − (dxz + dyz)/2 − dz² is +0.23, with z along the axis of Vzz. These counts move charge from anions to cations, so they compare only between sites with like neighbours, and to about 0.03 electron. A positive imbalance makes Vzz more positive, but uneven p orbitals, which aren't counted, often outweigh it.", "Where the asymmetry is near 1, Vzz's sign and axis say little.", "The remaining notes are on the crystal's structure and ground state.", "The crystal's relaxation began in space group Cccm with 4 atoms in the primitive cell, and ended within 0.03 Å of the higher symmetry of space group P4_2/mmc.", "The crystal lies 9 meV per atom above another structure of this formula, one from the Materials Project in space group C2/c. That structure was calculated in its measured magnetic order, which our search of orders doesn't reach.", "Without a U, the gap in r²SCAN of a compound with moments on an open d shell can be several times too narrow."]}, "run_times": {"this_property": ["r²SCAN single point with electric field gradients (8 atoms, 512 k-points, spin-polarised): 43 s on 4 vCPUs (AMD EPYC).", "r²SCAN single point (8 atoms, 512 k-points, spin-polarised): 50 s on 4 vCPUs (AMD EPYC).", "Together these used 6.2 vCPU-minutes."]}}